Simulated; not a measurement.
{"reaction": "YCp2(OSiMe3) → YCp2 + OSiMe3", "what": "Loss of OSiMe3 from bis(cyclopentadienyl)(trimethylsiloxo)yttrium as a radical, in the gas", "ligands": {"Cp": "cyclopentadienyl", "OSiMe3": "trimethylsiloxo"}, "about": "Each species is calculated as one uncharged molecule in vacuum, in its lowest form found, whatever its form in a real solid, liquid or vapour. Molecules are chosen to fill series, and some have never been made.", "series": ["Loss of OSiMe3 from MCp2(OSiMe3) as a radical, in the gas", "Loss of X from YCp2X as a radical, in the gas", "Loss of OSiMe3 from Y(OSiMe3)Z2 as a radical, in the gas"], "method": {"program": "The DFT code, in Gaussian basis sets, with all electrons and scalar relativity (X2C).", "structures": "Shapes, conformers and spins were searched with the learned potential OrbMol-v2. The lowest few of each spin were then relaxed in PBE0-D3(BJ), which also gave the harmonic vibrations. That used x2c-TZVPPall on C and H, and the energies' basis on other atoms.", "energies": "Single points on those structures, each with a search for lower electronic states, in x2c-TZVPPall (quadruple zeta from K on) with added diffuse functions, and with no counterpoise correction. Open shells are unrestricted, and so is a singlet where that lowers it. Each species has the spin that is lowest in ωB97M-V, which is the main method. ωB97M(2) is a double hybrid. Its second-order term can fail badly for a partly filled d shell, above all in the first row.", "CCSD(T)": "On restricted Hartree–Fock orbitals, in x2c-TZVPPall, plus MP2's change on going to x2c-QZVPPall with added diffuse functions. Hf to Hg instead have cc-pwCVTZ-PP and cc-pwCVQZ-PP, with core potentials. The valence is correlated, with any shells just under it, and the rest is frozen. It isn't extrapolated to a complete basis.", "thermal_terms": "An ideal gas at 1 bar, of rigid rotors with PBE0-D3(BJ)'s unscaled harmonic vibrations. The entropy of modes under about 100 cm⁻¹ is damped by Grimme's formula. Only one conformer counts, so entropies and free energies of floppy molecules are rough. All the methods share these terms, and the spin–orbit shift.", "charges_and_bond_orders": "Intrinsic charges and spin populations come from the DFT code's own form of intrinsic atomic orbitals, and bond orders are Wiberg–Mayer indices in similar orbitals.", "spin_orbit_coupling": "Its shift is that of self-consistent two-component PBE0, in a triple-zeta basis with spin–orbit core potentials on heavy atoms. A light degenerate radical has its first-order lowering instead, and a free F, Cl or Br atom has its hydride's shift plus that lowering (an atom's from the DFT code's built-in PBE atom)."}, "check_against_measurements": "This reaction counts as unchecked, as the check had too few cases like it. On 30 measured transition metals' bond enthalpies (nearly all to F, Cl or methyl, and none of them to Zr or Hf), ωB97M-V is off by a mean of 18 kJ/mol (4.8%), and passes the marks that were set beforehand.", "check_of_the_search": "Of 139 random reactions that were searched again, with 2.5 times the effort and other random starts, 0 of 263 species and 2 of 32 saddles came out over 4 kJ/mol lower. The largest fall in a barrier was 41 kJ/mol (13%). The reaction enthalpies moved by a mean of 0.1 kJ/mol (0.04%). That leaves out 1 whose repeat hadn't ended.", "doubts": ["Some of these results are doubtful; see the notes after them."], "products_less_reactants": {"enthalpy_at_298_K_kJ_per_mol": {"ωB97M-V": 563.2, "PBE0-D3(BJ)": 538.5, "r²SCAN-D4": 537.1, "ωB97M(2)": 557.7, "CCSD(T)": 568.6}, "agreement": "The 5 values agree on its sign. They span 31 kJ/mol, or 6% of ωB97M-V's.", "its_parts_kJ_per_mol": {"ωB97M-V electronic energy": 570.3, "spin–orbit shift": -0.7, "PBE0-D3(BJ) zero-point energy": -5.8, "heating to 298 K": -0.6}, "PBE0-D3(BJ)_entropy_at_298_K_J_per_mol_K": 180, "ωB97M-V_Gibbs_energy_at_1_bar_kJ_per_mol": {"298 K": 510, "500 K": 470, "700 K": 430}, "D3(BJ)_dispersion's_part_of_PBE0's_value_kJ_per_mol": 18.1}, "the_broken_bond_in_PBE0-D3(BJ)": {"ligand": "OSiMe3", "distances_Å": {"Y–O": 2.046}, "bond_order": 0.87, "relaxed_force_constant_N_per_m": 258, "ligand's_intrinsic_charge_e": -0.47, "ligand's_Bader_charge_e": -0.75, "electronic_energy_to_part_the_unrelaxed_fragments_kJ_per_mol": 556, "their_relaxation_afterwards_kJ_per_mol": {"the rest": -2, "the ligand": -8}}, "ceilings_on_the_rate": {"method": "A rough ceiling, as no path was searched: the equilibrium constant, times the rate at which the two products would rejoin if every collision of hard spheres 5 Å across did so, and at most kT/h. A barrier to rejoining, a change of spin or the need to line up makes the real rate lower, perhaps by powers of ten. It's the forward rate alone, in the high-pressure limit, so a small molecule at a reactor's pressure can be far slower, and a surface far faster. The rates aren't checked against measurements, and an error of 10 kJ/mol changes one 8-fold at 300 °C. The methods share their entropies, whose error can be tenfold too, and isn't in the spread.", "200 °C": {"log10_of_the_rate_per_s": {"ωB97M-V": -42.8, "PBE0-D3(BJ)": -40.1, "r²SCAN-D4": -39.9, "ωB97M(2)": -42.2, "CCSD(T)": -43.4}, "spread_across_methods_in_powers_of_ten": 3.5, "in_ωB97M-V": {"set_by": "the products' parting", "ΔH_kJ_per_mol": 561, "log10_of_the_prefactor_of_exp(−ΔH/RT)_per_s": 19.2}}, "300 °C": {"log10_of_the_rate_per_s": {"ωB97M-V": -31.9, "PBE0-D3(BJ)": -29.6, "r²SCAN-D4": -29.5, "ωB97M(2)": -31.4, "CCSD(T)": -32.4}, "spread_across_methods_in_powers_of_ten": 2.9, "in_ωB97M-V": {"set_by": "the products' parting", "ΔH_kJ_per_mol": 560, "log10_of_the_prefactor_of_exp(−ΔH/RT)_per_s": 19.1}}, "400 °C": {"log10_of_the_rate_per_s": {"ωB97M-V": -24.2, "PBE0-D3(BJ)": -22.3, "r²SCAN-D4": -22.2, "ωB97M(2)": -23.8, "CCSD(T)": -24.6}, "spread_across_methods_in_powers_of_ten": 2.4, "in_ωB97M-V": {"set_by": "the products' parting", "ΔH_kJ_per_mol": 558, "log10_of_the_prefactor_of_exp(−ΔH/RT)_per_s": 19.1}}}, "species": [{"species": "YCp2(OSiMe3)", "name": "bis(cyclopentadienyl)(trimethylsiloxo)yttrium", "formula": "C13H19OSiY", "spin": "singlet", "starts_relaxed": {"by the learned potential": 32, "by DFT, until clearly higher": 2}, "in_PBE0-D3(BJ)": {"bonds_to_the_centre": [{"ligand": "Cp", "count": 2, "binds": "by 5 of its 5 possible donor atoms", "distances_Å": {"Y–C": [2.632, 2.632, 2.634, 2.634, 2.649]}, "sum_of_those_bonds'_orders": 0.99, "ligand's_intrinsic_charge_e": -0.43}, {"ligand": "OSiMe3", "count": 1, "distances_Å": {"Y–O": 2.046}, "bond_order": 0.87, "relaxed_force_constant_N_per_m": 258, "ligand's_intrinsic_charge_e": -0.47}], "angles_degrees": {"Cp–Y–Cp": [132], "Cp–Y–O": [113, 115]}, "centre's_charge_e": {"intrinsic": 1.33, "Bader": 2.05}, "dipole_moment_D": 1.2, "highest_filled_level_eV": -6.44, "orbital_gap_eV": 5.11, "zero_point_energy_kJ_per_mol": 740.2, "entropy_at_298_K_J_per_mol_K": 613, "strongest_harmonic_infrared_bands_[cm⁻¹,km/mol]": [[795, 425], [850, 188], [995, 887], [1267, 138], [3124, 97]], "atoms_Å": "Y 0.000 0.000 0.000; C -1.742 0.141 -1.968; C -0.690 -0.673 -2.449; C 0.452 0.132 -2.591; C 0.112 1.447 -2.198; C -1.249 1.453 -1.829; H -2.758 -0.177 -1.778; H -0.748 -1.730 -2.664; H 1.422 -0.200 -2.932; H 0.767 2.306 -2.218; H -1.810 2.311 -1.490; C -1.357 0.066 2.257; C 0.001 0.091 2.636; C 0.545 1.318 2.211; C -0.482 2.061 1.582; C -1.658 1.288 1.615; H -2.056 -0.735 2.456; H 0.537 -0.703 3.133; H 1.565 1.643 2.362; H -0.386 3.054 1.169; H -2.621 1.581 1.226; C 2.194 -4.015 1.361; Si 2.286 -2.844 -0.099; C 4.046 -2.230 -0.290; C 1.786 -3.764 -1.656; O 1.290 -1.582 0.139; H 2.854 -4.876 1.227; H 2.488 -3.508 2.284; H 1.177 -4.390 1.496; H 4.367 -1.687 0.602; H 4.132 -1.552 -1.143; H 4.745 -3.055 -0.449; H 0.763 -4.138 -1.576; H 2.440 -4.619 -1.845; H 1.835 -3.108 -2.529"}}, {"species": "YCp2", "name": "bis(cyclopentadienyl)yttrium", "formula": "C10H10Y", "spin": "doublet", "⟨S²⟩_in_ωB97M-V": 0.751, "starts_relaxed": {"by the learned potential": 32, "by DFT, until clearly higher": 3}, "in_PBE0-D3(BJ)": {"bonds_to_the_centre": [{"ligand": "Cp", "count": 2, "binds": "by 5 of its 5 possible donor atoms", "distances_Å": {"Y–C": [2.611, 2.612, 2.614, 2.622, 2.627]}, "sum_of_those_bonds'_orders": 1.11, "ligand's_intrinsic_charge_e": -0.4}], "angles_degrees": {"Cp–Y–Cp": [136]}, "centre's_charge_e": {"intrinsic": 0.79, "Bader": 1.38}, "centre's_intrinsic_spin_population": 0.97, "dipole_moment_D": 0.14, "highest_filled_level_eV": -3.43, "orbital_gap_eV": 1.95, "zero_point_energy_kJ_per_mol": 439.0, "entropy_at_298_K_J_per_mol_K": 425, "strongest_harmonic_infrared_bands_[cm⁻¹,km/mol]": [[788, 168], [795, 180], [851, 52], [1038, 49], [3229, 101]], "atoms_Å": "Y 0.000 0.000 0.000; C 0.299 0.209 -2.585; C 0.656 -1.117 -2.268; C 1.850 -1.074 -1.516; C 2.226 0.276 -1.367; C 1.263 1.071 -2.023; H -0.562 0.514 -3.163; H 0.127 -2.008 -2.573; H 2.388 -1.929 -1.133; H 3.102 0.641 -0.851; H 1.276 2.148 -2.100; C -2.515 0.608 -0.362; C -2.476 -0.087 0.864; C -1.775 0.711 1.792; C -1.385 1.902 1.142; C -1.846 1.837 -0.189; H -2.990 0.266 -1.269; H -2.919 -1.052 1.060; H -1.582 0.462 2.825; H -0.852 2.728 1.589; H -1.716 2.599 -0.943"}}, {"species": "OSiMe3", "name": "trimethylsiloxyl radical", "formula": "C3H9OSi", "smiles": "C[Si](C)(C)[O]", "spin": "doublet", "⟨S²⟩_in_ωB97M-V": 0.754}], "notes_on_the_results": {"doubts": ["The DFT code warned of YCp2 in CCSD(T) (large singles), so that method's value is less sure."]}, "run_times": ["search over shapes, conformers and spins, with the learned potential OrbMol-v2, 3 runs (14 to 35 atoms): 21 to 283 s each on 4 vCPUs (AMD EPYC).", "PBE0-D3(BJ) relaxations and vibrations, in the DFT code (35 atoms): 754 s on 16 vCPUs (AMD EPYC).", "single points in four functionals, with PBE0's charges and bond orders, in the DFT code (35 atoms): 350 s on 16 vCPUs (AMD EPYC).", "PBE0-D3(BJ) relaxations and vibrations, in the DFT code (21 atoms): 814 s on 8 vCPUs (AMD EPYC).", "single points in four functionals, with PBE0's charges and bond orders, in the DFT code (21 atoms): 491 s on 8 vCPUs (AMD EPYC).", "PBE0-D3(BJ) relaxations and vibrations, in the DFT code (14 atoms): 65 s on 4 vCPUs (AMD EPYC).", "single points in four functionals, with PBE0's charges and bond orders, in the DFT code (14 atoms): 90 s on 4 vCPUs (AMD EPYC).", "PBE0 single points without and with spin–orbit coupling, in the DFT code (35 atoms): 50 s on 16 vCPUs (AMD EPYC).", "CCSD(T) in a triple-zeta basis, and MP2 in a quadruple-zeta one, in the DFT code, 2 runs (21 to 35 atoms): 94 to 146 s each on one H200.", "PBE0 single points without and with spin–orbit coupling, in the DFT code (21 atoms): 301 s on 8 vCPUs (AMD EPYC).", "PBE0 single points without and with spin–orbit coupling, in the DFT code (14 atoms): 49 s on 4 vCPUs (AMD EPYC).", "CCSD(T) in a triple-zeta basis, and MP2 in a quadruple-zeta one, in the DFT code (14 atoms): 172 s on 16 vCPUs (AMD EPYC).", "PBE0-D3(BJ) single points of the two unrelaxed fragments, in the DFT code (21 atoms): 29 s on 16 vCPUs (AMD EPYC)."]}